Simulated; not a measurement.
{"formula": "BaCmAgPo3", "space_group": "Cmcm", "property": "relaxed structure and formation energy", "method": {"name": "r²SCAN+rVV10", "program": "dft", "known_error": "On compounds of Pa to Cm in our tests, with or without rVV10, it missed over 50 measured formation enthalpies by 0.07 to 0.08 eV per atom and 147 volumes by 2.2% on average."}, "notes": ["DFT took every step of the relaxation. No distortion of lower symmetry was looked for, except any that an order of spins or orbitals brings, so the crystal may be unstable against one.", "The values with spin–orbit coupling rest on a further run, with no atom moved and the spins started along c. All the others leave it out. With Pa to Cm we haven't tested the coupling's effect on the formation energy against measurement, and it can differ much between functionals and between programs.", "The hull is built from a list of measured and predicted phases of these elements, in the same method. Most of those were relaxed by a learned potential and then loosely by DFT, which in a few left the potential's cell as it was.", "In our tests the cohesive energies of 22 transition metals missed by 0.4 eV per atom on average, and a compound carries its elements' errors in proportion.", "In our tests the cohesive energies of Th to Cm missed by up to 1 eV per atom.", "Without spin–orbit coupling, which lowers free atoms of Tl, Pb, Bi and Po, the cohesive energy is too high.", "The density takes Po's mass number as 209.", "The density takes Cm's mass number as 247.", "A label such as Po1 counts that element's sites, in the structure's order.", "Our list of phases has no other structure of this formula, so none was compared.", "Nearly all the compounds of Cm and Po from which the hull is built are copies of like elements' compounds, so a missing competing phase is likelier than usual.", "Its gap is called direct or indirect in the zone of the magnetic cell, which is twice as large as the crystal's primitive cell and folds its bands.", "Its band edges weren't searched for again with spin–orbit coupling, so its gap with that may be too wide. Its two gaps alone don't show whether spin–orbit coupling has inverted the bands.", "Without spin–orbit coupling, the gap in r²SCAN+rVV10 of a compound of Pb, Bi or Po can be far wider than the real one, as it is in PbTe and Bi₂Te₃.", "With spin–orbit coupling a gap in r²SCAN+rVV10 is usually too narrow, unless the bands are inverted, so it needn't be nearer the real one than the gap without.", "r²SCAN+rVV10 can choose the wrong magnetic order, or give one to a crystal that really has none."], "values": {"formation_energy_eV_per_atom": -1.182, "energy_above_hull_meV_per_atom": 0, "cohesive_energy_eV_per_atom": 3.99, "band_gap_eV": 1.01, "gap_is_direct": false, "least_direct_gap_eV": 1.27, "density_g_per_cm3": 8.9, "volume_Å3_per_atom": 34.81, "magnetic_order": "antiferromagnetic", "kind_of_order_is_decided_in_this_method": true, "net_moment_μB_per_formula_unit": 0.0, "formation_energy_with_spin_orbit_eV_per_atom": -1.078, "band_gap_with_spin_orbit_eV": 0.36, "dimensions_of_bonding": 3, "is_polar": false, "nearest_neighbours_Å": {"Ag–Po": 2.88, "Cm–Po": 3.21, "Ba–Po": 3.55}, "neighbours": {"Ba": "8 Po (2 at 3.55, 4 at 3.62 and 2 at 3.97 Å) and 2 Ag at 3.95 Å", "Cm": "6 Po (2 at 3.21 and 4 at 3.24 Å) and 4 Ag at 3.78 Å", "Ag": "4 Po (2 at 2.88 and 2 at 2.91 Å), 4 Cm at 3.78 Å and 2 Ba at 3.95 Å", "Po1": "2 Ag at 2.91 Å (106° apart), 2 Cm at 3.21 Å and 2 Ba at 3.55 Å", "Po2": "1 Ag at 2.88 Å, 2 Cm at 3.24 Å and 3 Ba (2 at 3.62 and 1 at 3.97 Å)"}, "lowest_mixture_of_other_formulas": [{"formula": "BaCm2Po4", "space_group": "Pnma", "share_of_atoms": 0.292, "formation_energy_eV_per_atom": -1.424, "structure_is_by_analogy": true}, {"formula": "Cm2Po5", "space_group": "Cmcm", "share_of_atoms": 0.292, "formation_energy_eV_per_atom": -0.932, "structure_is_by_analogy": true}, {"formula": "BaPo", "space_group": "Fm-3m", "share_of_atoms": 0.25, "formation_energy_eV_per_atom": -1.865, "structure_is_by_analogy": true}, {"formula": "Ag", "share_of_atoms": 0.167}], "energy_above_that_mixture_meV_per_atom": -28}, "structure": {"cell": {"a": 4.631, "b": 15.296, "c": 11.795}, "sites": [["Ba", "4c", 0, 0.2421, 0.25], ["Cm", "4a", 0, 0, 0], ["Ag", "4c", 0, 0.5327, 0.25], ["Po", "4c", 0, 0.9178, 0.25], ["Po", "8f", 0, 0.3571, 0.5521]], "relaxed_in": "r²SCAN+rVV10", "before_relaxation": {"source": "a guess, made by putting other elements into another crystal's structure, with its cell estimated from like compounds, by learned potentials and a fit to DFT's volumes", "space_group": "Cmcm", "cell": {"a": 4.675, "b": 15.549, "c": 11.846}, "sites": [["Ba", "4c", 0, 0.2453, 0.25], ["Cm", "4a", 0, 0, 0], ["Ag", "4c", 0, 0.5284, 0.25], ["Po", "4c", 0, 0.9178, 0.25], ["Po", "8f", 0, 0.3599, 0.5575]]}}, "notes_on_the_results": {"notes": ["The lowest orders that were compared lie within 1 meV per magnetic atom of each other, so in this method the crystal would order only below about 10 K, if at all, unless other pairs of spins couple more strongly.", "The formation energy is relative to bcc Ba, antiferromagnetic distorted double hcp Cm, fcc Ag and simple cubic Po.", "The relaxed crystal is itself among the listed phases, one built by analogy with a form of BaYAgTe₃.", "Polonium and curium have no stable isotopes, so this crystal is radioactive."]}, "run_times": {"relaxation_and_ground_state": ["r²SCAN+rVV10 single point (12 atoms, 24 k-points, spin-polarised): 2.5 min on 4 vCPUs (Intel Xeon).", "r²SCAN+rVV10 single point, 13 runs (spin-polarised): from 14 s (12 atoms, 81 k-points, light settings) to 2.5 min (24 atoms, 48 k-points) on 16 vCPUs, summing to 18 min.", "r²SCAN+rVV10 relaxation (12 atoms, 40 k-points, spin-polarised, 14 steps): 9.7 min on 16 vCPUs (Intel Xeon).", "r²SCAN+rVV10 single point with band energies, 4 runs (24 atoms, spin-polarised): from 38 s (8 k-points, bands at 11 k-points) to 8.0 min (48 k-points, bands at 62 k-points) on 16 vCPUs, summing to 12 min.", "r²SCAN+rVV10+SOC single point with band energies (24 atoms, 8 k-points, bands at 11 k-points): 26 min on 16 vCPUs (Intel Xeon).", "Together these used 18 vCPU-hours."]}}